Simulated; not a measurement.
{"formula": "Y2TiSi2", "space_group": "P4/mbm", "property": "orbital make-up of the electronic states", "method": {"name": "r²SCAN, with Löwdin's projections of the states", "program": "our DFT code", "known_error": "In our tests on 61 crystals, our DFT code and VASP agreed within 0.05 eV on a centre and 1 point on a share nine times in ten, but another choice of orbitals often changes a share by 10 to 60% of itself, and typically moves a centre by 0.1 eV, or by 0.3 for an early metal's d and 0.7 for a metal's p."}, "notes": ["Our DFT code projects the states on free atoms' orbitals, made orthogonal by Löwdin's method, and our own script averages over energy, so counts and shares are approximate.", "A shell's centre is the mean energy of the middle 80% of its filled states, over all its element's atoms, and its marks are the means around their 10% and 90% points. Its count includes its share of the bonds, so a formally empty shell has one too.", "Energies are from the Fermi level, and states are counted down to −17 eV. A shell may have gaps between its marks, so its centre is a mean and needn't be a level. Weight in a distant band can pull a mark far out, and the centre too.", "Densities of states are of both spins, and are converged to about 5%, except beside narrow peaks and in dips. Those at the Fermi level are averaged over about 0.1 eV, so beside a steep edge they take in its tail.", "The rest of the states lies in shells that aren't named, such as most elements' outer s, or in no orbital, as between the atoms. Most metals' empty p shells aren't projected on, so their neighbours' counts and shares take in part of that weight.", "The d shell of Y is wide enough to take in part of the neighbours' states, so its weight in the filled states and at the Fermi level can be too high.", "The remaining notes are on the crystal's structure and ground state.", "r²SCAN can give a metal moments that are too large, or that the real one lacks, and can choose the wrong order."], "structure": {"cell": {"a": 7.094, "c": 4.227}, "sites": [["Y", "4g", 0.1791, 0.6791, 0], ["Ti", "2b", 0, 0, 0.5], ["Si", "4h", 0.3791, 0.8791, 0.5]], "relaxed_in": "r²SCAN", "starting_structure": "a calculated one from the Alexandria database"}, "values": {"filled_shells": {"Y 4d": {"electrons_per_atom": 2.2, "centre_eV": -1.94, "lower_mark_eV": -6.3, "upper_mark_eV": -0.4}, "Ti 3d": {"electrons_per_atom": 2.8, "centre_eV": -0.83, "lower_mark_eV": -2.9, "upper_mark_eV": -0.2}, "Si 3p": {"electrons_per_atom": 3.1, "centre_eV": -2.42, "lower_mark_eV": -4.9, "upper_mark_eV": -1.0}}, "states_at_the_fermi_level_per_eV_per_atom": 0.44, "mean_states_per_eV_per_atom_in_ranges_from_the_fermi_level": {"−1.5 to 0 eV": 0.81, "−0.3 to 0 eV": 0.82, "0 to 0.3 eV": 0.45, "0 to 1.5 eV": 0.52}, "shares_at_the_fermi_level_percent": {"Ti 3d": 45, "Y 4d": 36, "Si 3p": 8, "the rest": 11}, "states_at_the_fermi_level_per_eV_per_atom_of_its_element": {"Y 4d": 0.39, "Ti 3d": 0.99, "Si 3p": 0.084}}, "ground_state": {"method": "r²SCAN", "program": "our DFT code", "energy_above_hull_meV_per_atom": 51, "magnetic_order": "antiferromagnetic"}, "notes_on_the_results": {"notes": ["Within 1.5 eV of the Fermi level the density of states, per eV and atom and averaged over about 0.1 eV, is highest (1.11) at −0.55 eV. It stays above half of that from −1.08 to −0.08 eV. Within 1.5 eV of the Fermi level it is lowest (0.34) at +0.35 eV."]}, "run_times": {"this_property": ["Our DFT code, r²SCAN single point with density of states (20 atoms, 5×5×5 k-mesh, 800-point k-mesh for the density of states, spin-polarised): 26 s on 16 vCPUs (AMD EPYC)."]}}